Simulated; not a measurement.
{"formula": "Cd4Te2SeS", "space_group": "I-42m", "property": "band gap under pressure", "method": {"name": "r²SCAN+rVV10, from cells of slightly less and more volume with the shape and atoms relaxed, at 0 K", "program": "dft", "known_error": "In our tests of r²SCAN on nine mostly stiff crystals without moments, the gap's dE/d ln V was on average 1.0 eV from the measured one and its dE/dP 7 meV per GPa, though a soft crystal's error per GPa can be many times that."}, "notes": ["The slopes leave out spin–orbit coupling, which can change them.", "The remaining notes are on the crystal's structure and ground state.", "Without spin–orbit coupling, a narrow gap in r²SCAN+rVV10 of a compound of Sb, Te, Hg or Tl can be too wide as well as too narrow.", "With spin–orbit coupling a gap in r²SCAN+rVV10 is usually too narrow, so it needn't be nearer the real one than the gap without."], "structure": {"cell": {"a": 6.262, "c": 12.422}, "sites": [["Cd", "8i", 0.2426, 0.2426, 0.3871], ["Te", "4d", 0, 0.5, 0.25], ["Se", "2a", 0, 0, 0], ["S", "2b", 0, 0, 0.5]], "relaxed_in": "r²SCAN+rVV10", "starting_structure": "a calculated one from the Alexandria database"}, "values": {"gap_slope_with_pressure_meV_per_GPa": 40.2, "gap_slope_with_log_volume_eV": -1.99, "least_direct_gap_slope_with_log_volume_eV": -1.99, "hydrostatic_bulk_modulus_GPa": 49.6}, "ground_state": {"method": "r²SCAN+rVV10", "program": "dft", "energy_above_hull_meV_per_atom": 26, "band_gap_eV": 0.93, "band_gap_with_spin_orbit_eV": 0.72, "magnetic_order": "none"}, "notes_on_the_results": {"notes": ["With 2% less and more volume (steps of 0.02 in ln V), and the shape and atoms relaxed, the pressure changes by +1.04 and −0.95 GPa, which is a bulk modulus of 49.6 GPa. Each 1% of volume changes a by 0.31% and c by 0.38%.", "The r²SCAN+rVV10 gap changes by +38 meV when squeezed and by −41 meV when stretched, so dE/d ln V is −1.99 eV and dE/dP is 40.2 meV per GPa.", "The gap stays direct, so the least direct gap has nearly the same slope."]}, "run_times": {"this_property": ["r²SCAN+rVV10 relaxation in a fixed cell, 7 runs (8 atoms, 147 k-points): from 9 s (1 step) to 14 s (3 steps) on 16 vCPUs (AMD EPYC), summing to 75 s.", "r²SCAN+rVV10 single point with band energies, 3 runs (8 atoms, 5×5×5 k-mesh, bands at 31 k-points): 13 to 18 s each on 4 vCPUs (AMD EPYC), summing to 47 s.", "Together these used 23 vCPU-minutes."]}}